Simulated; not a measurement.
{"formula": "YbRuIrSi2", "space_group": "I-4m2", "property": "plasma frequency and Fermi velocity", "method": {"name": "r²SCAN", "program": "The DFT code and BoltzTraP2 26.3.1", "known_error": "In our tests on 28 metals, its plasma frequencies missed the measured ones by 13% in the median and were mostly too high, most of all in the magnets Fe and FeSn, at 1.7 and 2.6 times the measured."}, "notes": ["BoltzTraP2 interpolated the bands from 556 irreducible k-points. The sums over the Fermi surface are at 300 K, without spin–orbit coupling. The plasma frequency is Drude's, unscreened. All electrons are taken to have one mean free path λ, which isn't calculated. Correlations that make electrons heavier are left out.", "These are the figures of the magnetic order that is given, and can change much with that order.", "The remaining notes are on the crystal's structure and ground state.", "r²SCAN binds trivalent Yb too weakly, by about 0.6 eV for each Yb atom beyond its usual error, and divalent YbCl₂ by 0.4, in our tests against measurement. It also puts Yb's filled 4f levels too high, which narrows the gap of a compound of divalent Yb or closes it."], "caution": "The crystal's structure or ground state is in some doubt; see the notes after the results.", "values": {"plasma_frequency_eV": 3.75, "rms_fermi_velocity_1e5_m_per_s": 3.37, "resistivity_times_mean_free_path_1e-16_ohm_m2": 15.7, "lowest_plasma_frequency_eV": 3.47, "highest_plasma_frequency_eV": 4.24, "resistivity_times_mean_free_path_along_best_axis_1e-16_ohm_m2": 11.9, "resistivity_times_mean_free_path_along_worst_axis_1e-16_ohm_m2": 18.8, "spin_polarisation_of_current_percent": 47}, "structure": {"cell": {"a": 4.115, "c": 9.699}, "sites": [["Yb", "2a", 0, 0, 0], ["Ru", "2c", 0, 0.5, 0.25], ["Ir", "2d", 0, 0.5, 0.75], ["Si", "4e", 0, 0, 0.3715]], "relaxed_in": "r²SCAN", "starting_structure": "a calculated one from the Open Quantum Materials Database"}, "ground_state": {"method": "r²SCAN", "program": "dft", "energy_above_hull_meV_per_atom": 0, "magnetic_order": "ferromagnetic"}, "notes_on_the_results": {"notes": ["The plasma frequency is 3.47 eV in the ab plane and 4.24 along c, with a root mean square of 3.75.", "The resistivity times λ is 18.8 × 10⁻¹⁶ Ω m² in the ab plane and 11.9 along c, with a harmonic mean of 15.7.", "The mean plasma frequency is 3.21 eV for the majority spin and 1.93 eV for the minority spin, which add in squares. In these sums the two spins have 0.18 and 0.60 states per eV and atom, with root-mean-square velocities of 6.05 and 1.97 × 10⁵ m/s. With one relaxation time, the current's spin polarisation is 47%, in favour of the majority spin.", "The remaining notes are on the crystal's structure and ground state.", "DFT often gives a metal weak moments that the real one lacks, so this one's may not be real.", "Spin–orbit coupling takes the ground state's density of states at the Fermi level from 0.82 to 1.41 per eV per atom. So large a change may come from a sharp peak, and is then unreliable.", "Spin–orbit coupling takes the ground state's largest spin moment from 0.33 to 0.21 μB."]}, "run_times": {"this_property": ["r²SCAN single point with band energies (5 atoms, 1,152 k-points, bands at 89 k-points, spin-polarised): 49 s on 4 vCPUs (Intel Xeon).", "r²SCAN single point with band energies, 4 runs (5 atoms, 1,152 k-points, spin-polarised): from 9 s (bands at 264 k-points) to 65 s (bands at 320 k-points) on 16 vCPUs, summing to 1.8 min.", "BoltzTraP2, band interpolation and Boltzmann transport, 3 runs (5 atoms, 12 bands): from 9 s (89 irreducible k-points) to 12 s (556 irreducible k-points) on 4 vCPUs (AMD EPYC), summing to 30 s.", "Together these used 34 vCPU-minutes."]}}